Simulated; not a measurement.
{"formula": "MnCoGe", "space_group": "P-62m", "property": "optical response and colour of a metal", "method": {"name": "r²SCAN", "program": "dft", "known_error": "In our tests on 21 metals, its reflectance near 633 nm missed the measured one by 4 percentage points in the median, but by 19 to 28 in copper, TiN and AuAl₂, and in an earlier test by 38 in VN."}, "notes": ["The spectrum is that of independent particles, without local fields or spin–orbit coupling. The free electrons' damping isn't calculated, but taken as 0.1 eV. The transitions between bands are smeared by 0.1 eV, and their lifetimes, which would smooth peaks and dips, are left out.", "A reflectance is a flat surface's at normal incidence, and the colour is that of its mirror reflection in daylight. They and ε are means over polarisations. The film is free-standing and has that mean ε, and the sunlight is AM1.5G. The sphere is far smaller than the wavelength, and a value for a range is a mean over photon energy.", "These are the figures of the magnetic order that is given, and can change much with that order. The plasma energy and colour can be far off if the moments are false.", "The lowest plasmon is taken as the first energy at which ε₁ rises through zero with an ε₂ under 2, or under 5 if that zero is sharp. The strongest peak of energy loss can lie far higher. Over 8 eV ε₁ often grazes zero, so the plasmon can be many eV wide, and another zero could have counted. Its energy hasn't been tested against measurement.", "The remaining notes are on the crystal's structure and ground state.", "r²SCAN puts the magnetic metals Cr, Fe and Co too low in energy beside many of their compounds, so one that has been made can seem unstable, most of all where that element is among its competing phases.", "r²SCAN can give a metal moments that are too large, or that the real one lacks, and can choose the wrong order.", "r²SCAN's large moments on Mn made several metals' volumes over 5% too large in our tests."], "caution": "The crystal's structure or ground state is in some doubt; see the notes after the results.", "values": {"unscreened_plasma_energy_of_free_electrons_eV": 3.22, "least_unscreened_plasma_energy_over_polarisations_eV": 3.01, "polarisation_of_plasmon_and_onset": "along c", "lowest_plasmon_eV": 18.93, "interband_onset_eV": null, "reflectance_percent": {"450 nm": 54, "550 nm": 54, "633 nm": 53, "650 nm": 53}, "permittivity_at_633_nm": {"ε1": 10, "ε2": 25}, "interband_ε2": {"0.5 eV": 49, "0.75 eV": 41, "1 eV": 26, "1.25 eV": 19, "1.5 eV": 19, "2 eV": 25, "3 eV": 18, "5 eV": 11}, "colour_CIELAB": {"L*": 78, "a*": 0, "b*": 0, "C*": 0}, "sunlight_absorbed_by_an_opaque_piece_percent": 46, "daylight_through_a_10_nm_film_percent": 18, "width_of_hyperbolic_range_eV": 0.0, "absorption_of_a_small_sphere_in_water_um2_per_um3": {"400 to 700 nm": 11, "700 to 1350 nm": 5.0}, "mean_interband_ε2_from_800_to_2500_nm": 29}, "structure": {"cell": {"a": 6.737, "c": 2.899}, "sites": [["Mn", "3f", 0.3791, 0, 0], ["Co", "1a", 0, 0, 0], ["Co", "2d", "1/3", "2/3", 0.5], ["Ge", "3g", 0.7103, 0, 0.5]], "relaxed_in": "r²SCAN", "starting_structure": "a calculated one from the Alexandria database"}, "ground_state": {"method": "r²SCAN", "program": "dft", "energy_above_hull_meV_per_atom": 83, "magnetic_order": "ferromagnetic"}, "notes_on_the_results": {"notes": ["The free electrons' plasma energy is 3.22 eV (3.0 across c and 3.6 along c). The plasmon is given for light polarised along c, where the crystal conducts best. That polarisation's ε₁ first rises through zero at 1.07 eV, but with an ε₂ of 20 that is too damped to count as a plasmon. The lowest zero that is sharp, or has little loss, is the plasmon at 18.93 eV.", "Up to 8 eV, the mean ε₂ of the transitions between bands has a local peak of 25 at 2.0 eV. For light polarised along c, the ε₂ of the transitions between bands is already over 1 at 0.3 eV, the lowest energy that is looked at, so no onset is given. A clear window, in which it stays under 1 just above the plasmon, is looked for only where the plasmon lies under 5 eV.", "At 633 nm, depending on the polarisation, it reflects 54% across c and 52% along c, a contrast of 2 points.", "The absorption of a small sphere of it in water has no strong, clear peak between 0.5 and 5 eV, but rises to 46 μm² per μm³ by 5 eV. The sphere's plasmon needs ε₁ near −3.5 and a small ε₂.", "From 4.18 eV to 5.34 eV, ε₁ is negative for one polarisation and positive for another, and that is the widest of several such stretches. But to count as hyperbolic it has to be larger in size than ε₂ in both, and no such range is 0.05 eV wide. Within that stretch it comes nearest at 5.04 eV, where ε is −1.1 + 10i across c and 1.8 + 11i along c.", "The remaining notes are on the crystal's structure and ground state.", "The crystal lies 83 meV per atom above another structure of this formula, one built by analogy with a form of MnRhGe, in space group Ima2.", "Another structure of this formula, one from the Materials Project in space group Pnma, lies 62 meV per atom below the crystal."]}, "run_times": {"this_property": ["r²SCAN single point with independent-particle optics (9 atoms, 1,088 k-points, 144 bands, k·p interpolation between the k-points, spin-polarised): 8.1 min on 4 vCPUs (Intel Xeon)."]}}